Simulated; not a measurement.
{"formula": "Li2Tl2PuS4", "space_group": "C2/m", "property": "magnetic ground state among collinear orders", "method": {"name": "r²SCAN", "program": "dft", "known_error": "On compounds of Ce, Yb and the actinides in our tests, it told rightly whether a magnet has a net moment or is an antiferromagnet in 29 of 41, and gave moments to 30 of 43 that have no magnetic order."}, "notes": ["The moments are spins alone, and a site's is that within a sphere whose radius is about 0.4 of its atom's shortest bond.", "A label such as S1 counts that element's sites, in the structure's order.", "The values with spin–orbit coupling rest on a further run, with no atom moved and the spins started along c. All the others leave it out. A small change in an actinide's spin doesn't show that the coupling matters little.", "A partly filled 5f shell has several states in r²SCAN, and a calculation can end in one that is up to 0.1 eV per atom above the lowest, with another gap and another ranking of the magnetic orders.", "The moments on plutonium are the spins alone, without the orbital moment, which opposes the spin and is usually as large or larger. The real moments on plutonium, and their order, may be quite different, or they may vanish. With five 5f electrons plutonium's real moment is about 1 μB at most, and with six it is zero, so a larger spin here doesn't mean a larger real moment.", "r²SCAN puts the filled 5f levels of plutonium too high and the empty ones too low, so the real gap may be much wider than r²SCAN's.", "With spin–orbit coupling a gap in r²SCAN is usually too narrow, so it needn't be nearer the real one than the gap without."], "caution": "Some of these results are doubtful; see the notes after them.", "structure": {"cell": {"a": 14.76, "b": 4.098, "c": 7.407, "beta": 110.7}, "sites": [["Li", "4i", 0.3177, 0, 0.0124], ["Tl", "4i", 0.1399, 0, 0.5599], ["Pu", "2a", 0, 0, 0], ["S", "4i", 0.1957, 0, 0.1703], ["S", "4i", 0.4842, 0, 0.227]], "relaxed_in": "r²SCAN", "starting_structure": "a calculated one from the Alexandria database"}, "values": {"magnetic_order": "ferromagnetic", "kind_of_order_is_decided_in_this_method": true, "net_moment_μB_per_formula_unit": 4.0, "magnetisation_T": 0.22, "site_moments_μB": {"Pu": 4.06, "S1": -0.05, "S2": -0.07}, "with_spin_orbit": {"sizes_of_spin_moments_μB": {"Pu": 3.85}, "net_spin_moment_μB_per_formula_unit": 3.86}, "without_it_on_the_same_k_points": {"sizes_of_spin_moments_μB": {"Pu": 4.06}, "net_spin_moment_μB_per_formula_unit": 4.0}, "list_of_orders": [{"order": "parallel spins", "energy_meV_per_magnetic_atom": 0}, {"order": "spins opposed in none of the Pu–Pu pairs at 4.10 Å, all at 7.41 Å and all at 7.66 Å", "energy_meV_per_magnetic_atom": 1.7}, {"order": "spins opposed in none of the Pu–Pu pairs at 4.10 Å, all at 7.41 Å and none at 7.66 Å", "energy_meV_per_magnetic_atom": 1.8}, {"order": "spins opposed in none of the Pu–Pu pairs at 4.10 Å, none at 7.41 Å and all at 7.66 Å", "energy_meV_per_magnetic_atom": 2.1}, {"order": "spins opposed in all of the Pu–Pu pairs at 4.10 Å, all at 7.41 Å and half at 7.66 Å", "energy_meV_per_magnetic_atom": 9.6}]}, "ground_state": {"method": "r²SCAN", "program": "dft", "energy_above_hull_meV_per_atom": 27}, "notes_on_the_results": {"notes": ["By their coarse meshes of k-points, the list's energies can be several meV off.", "This is the lowest state found from seven collinear starts. The list's distances and energies, per Pu, are from rougher runs with fewer k-points, on the structure relaxed from parallel spins. With the full k-points, and relaxed only where that promised a gain, the best other state lies 1.7 meV per Pu higher. The list leaves out further states, from +6.6 up."]}}